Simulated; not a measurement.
{"series": "The Si vacancy on MoSi2 (C11b)", "what_changes": "the face", "about": "These values are gathered from the members' own records, and the series may have further members that aren't given here. A pair of members is compared in the methods that have both. The methods disagree on it if two put it in opposite orders, each by more than any stated margin, and it's otherwise too close to tell if one is within that margin. Signs are counted likewise. A percentage is null where the mean size is within the margin. Agreement between methods doesn't show that they're right.", "quantities": [{"quantity": "its migration barrier in the easiest direction, in eV", "methods_and_checks": ["Plane-wave DFT, on the structures of each member's meta-GGA, which began from a learned potential's search. PBEsol and RPBE are single points. A migration barrier is the highest saddle of the lowest route found on which the defect advances without end, over the lowest form that has the same atoms, which needn't lie on that route. The faces are bare and relaxed, and are ideal cuts unless a note says otherwise. A plane's energy here is the mean of an ideal cut's two sides, so a single face of another plane can be lower. This method missed its lab check. The main method differed from 11 measured barriers of a metal's own adatom, on faces of Al, Cu, Ir, Rh and W, by 22% on average (9 too high), and gave no value for 1 more. Our limit for passing is 20%. Vacancies, formation energies and compounds' faces are unchecked."], "members": [{"member": "(001)"}, {"member": "(101)", "note": "Its cell has 80 sites. In r²SCAN the Si adatom on (101) forms for under 0.15 eV, so in equilibrium this face wouldn't stay as it was cut.", "r²SCAN": 1.05, "PBEsol": 1.13, "RPBE": 1.0}, {"member": "(103)", "note": "Its cell has 75 sites. Some of its structures, but not all, have moments on the slab's held underside, and their magnetism lowers them by up to 0.03 eV in r²SCAN. So that much of its energies' differences may not be the defect's own. In r²SCAN the Mo vacancy on (103) forms for under 0.15 eV, so in equilibrium this face wouldn't stay as it was cut. In r²SCAN the Si adatom on (103) forms for under 0.15 eV, so in equilibrium this face wouldn't stay as it was cut.", "r²SCAN": 0.98, "PBEsol": 1.09, "RPBE": 0.92}, {"member": "(110)", "note": "Its cell has 120 sites. In r²SCAN the Mo vacancy on (110) forms for under 0.15 eV, so in equilibrium this face wouldn't stay as it was cut. In r²SCAN the Si adatom on (110) forms for under 0.15 eV, so in equilibrium this face wouldn't stay as it was cut.", "r²SCAN": 0.63, "PBEsol": 0.64, "RPBE": 0.54}, {"member": "(112)", "note": "Its cell has 168 sites. Its face's top atoms have shifted, to a form that DFT puts under the ideal cut. Its lowest form, or one on its route, disturbs atoms half a cell apart, and so feels its own image. A larger cell could change its energies by more than in our tests. No wider cell was run, for its cost. In r²SCAN the Si adatom on (112) forms for under 0.15 eV, so in equilibrium this face wouldn't stay in this form.", "r²SCAN": 0.24, "PBEsol": 0.22, "RPBE": 0.2}]}, {"quantity": "its activation energy in the easiest direction, with its effective formation from the bulk at the exact composition, in eV", "methods_and_checks": ["Plane-wave DFT, on the structures of each member's meta-GGA, which began from a learned potential's search. PBEsol and RPBE are single points. A migration barrier is the highest saddle of the lowest route found on which the defect advances without end, over the lowest form that has the same atoms, which needn't lie on that route. The faces are bare and relaxed, and are ideal cuts unless a note says otherwise. A plane's energy here is the mean of an ideal cut's two sides, so a single face of another plane can be lower. This method missed its lab check. The main method differed from 11 measured barriers of a metal's own adatom, on faces of Al, Cu, Ir, Rh and W, by 22% on average (9 too high), and gave no value for 1 more. Our limit for passing is 20%. Vacancies, formation energies and compounds' faces are unchecked."], "members": [{"member": "(001)"}, {"member": "(101)", "note": "Its cell has 80 sites. In r²SCAN the Si adatom on (101) forms for under 0.15 eV, so in equilibrium this face wouldn't stay as it was cut. This crystal has few states at its Fermi level, so its defects' energies settle slowly with the cell. ", "r²SCAN": 2.73, "PBEsol": 2.77, "RPBE": 2.51}, {"member": "(103)", "note": "Its cell has 75 sites. Some of its structures, but not all, have moments on the slab's held underside, and their magnetism lowers them by up to 0.03 eV in r²SCAN. So that much of its energies' differences may not be the defect's own. In r²SCAN the Mo vacancy on (103) forms for under 0.15 eV, so in equilibrium this face wouldn't stay as it was cut. In r²SCAN the Si adatom on (103) forms for under 0.15 eV, so in equilibrium this face wouldn't stay as it was cut. This crystal has few states at its Fermi level, so its defects' energies settle slowly with the cell. ", "r²SCAN": 2.27, "PBEsol": 2.5, "RPBE": 2.16}, {"member": "(110)", "note": "Its cell has 120 sites. In r²SCAN the Mo vacancy on (110) forms for under 0.15 eV, so in equilibrium this face wouldn't stay as it was cut. In r²SCAN the Si adatom on (110) forms for under 0.15 eV, so in equilibrium this face wouldn't stay as it was cut. This crystal has few states at its Fermi level, so its defects' energies settle slowly with the cell. ", "r²SCAN": 1.76, "PBEsol": 1.95, "RPBE": 1.57}, {"member": "(112)", "note": "Its cell has 168 sites. Its face's top atoms have shifted, to a form that DFT puts under the ideal cut. Its lowest form, or one on its route, disturbs atoms half a cell apart, and so feels its own image. A larger cell could change its energies by more than in our tests. No wider cell was run, for its cost. In r²SCAN the Si adatom on (112) forms for under 0.15 eV, so in equilibrium this face wouldn't stay in this form. This crystal has few states at its Fermi level, so its defects' energies settle slowly with the cell. ", "r²SCAN": 1.14, "PBEsol": 1.09, "RPBE": 0.99}]}]}